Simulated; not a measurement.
{"formula": "C10H14B2CdCl4N2O4", "space_group": "P-1", "property": "point defect", "of": {"defect": "O vacancy", "site": ["O", "2i", 0.198, 0.2047, 0.5034]}, "method": {"name": "HSE06 supercell at one k-point, with the atoms held where r²SCAN+rVV10 left them after a search in PBEsol, and corrected for its size", "program": "VASP 6.6.1, with our DFT code for the band gap and the permittivities, and pydefect 0.10.1 for the correction", "known_error": "Seven anion vacancies' levels were 0.5 eV from measured ones on average."}, "notes": ["VASP then ran HSE06 on one of the defect's structures and on the perfect cell, with the atoms held. Those are the states that were stable in r²SCAN or might become so, and the hybrid hasn't tested any other charge. The valence-band top is the perfect cell's highest level, moved by r²SCAN's step from its k-point to the true top, and the gap of 3.6 eV is HSE06's by our DFT code.", "Only the nearest neighbours are listed, so longer bonds may be left out.", "The remaining notes are on the crystal's structure and ground state.", "The gap in r²SCAN+rVV10 is typically 20 to 30% too narrow, by our tests."], "caution": "Some of these results are doubtful; see the notes after them.", "structure": {"cell": {"a": 3.756, "b": 7.839, "c": 14.106, "alpha": 84.73, "beta": 81.66, "gamma": 79.11}, "sites": [["N", "2i", 0.4742, 0.3855, 0.7794], ["H", "2i", 0.0525, 0.0433, 0.3113], ["H", "2i", 0.1099, 0.1098, 0.5451], ["H", "2i", 0.3062, 0.5107, 0.4519], ["H", "2i", 0.3257, 0.2248, 0.2034], ["H", "2i", 0.399, 0.2821, 0.8232], ["H", "2i", 0.4707, 0.5243, 0.897], ["H", "2i", 0.5124, 0.7512, 0.3394], ["Cd", "1a", 0, 0, 0], ["B", "2i", 0.1851, 0.1916, 0.409], ["C", "2i", 0.3037, 0.345, 0.3378], ["C", "2i", 0.3574, 0.4962, 0.3755], ["C", "2i", 0.3621, 0.3369, 0.2381], ["C", "2i", 0.4678, 0.6306, 0.3156], ["C", "2i", 0.4767, 0.4737, 0.1805], ["O", "2i", 0.0696, 0.0523, 0.3799], ["O", "2i", 0.198, 0.2047, 0.5034], ["Cl", "2i", 0.0953, 0.0449, 0.8088], ["Cl", "2i", 0.3858, 0.2373, 0.0027]], "relaxed_in": "r²SCAN+rVV10", "starting_structure": "a measured one from the Crystallography Open Database"}, "values": {"host_band_gap_eV": 3.58, "stable_charges": [0], "transition_levels": []}, "ground_state": {"method": "r²SCAN+rVV10", "program": "our DFT code", "energy_above_hull_meV_per_atom": 184, "magnetic_order": "none"}, "notes_on_the_results": {"notes": ["Charges from +2 to −2 were calculated, in a supercell of 111 atoms whose images lie 9.3 Å apart. There, at one mean-value k-point, away from Γ, VASP relaxed eight defect structures with PBEsol, and then, with r²SCAN+rVV10, the best at each charge that the defect held. A relaxation stops, often at its first step in the second functional, once it is predicted to gain under 4 meV more in the first or 8 meV in the second, and that gain is counted. One that runs out of steps may have up to 50 meV left. The size correction (after Kumagai and Oba) uses a static permittivity of 4.4 to 6.0 by axis. Of two sites it is on the one that is lowest at a charge of 0, by 0.14 eV in PBEsol. Its other charges were started only there, and on another site its levels may differ.", "The defect is neutral at every Fermi level, with no level found in the gap. No positive state was found to be stable in the gap. No negative state was found to be stable in the gap.", "Counting from the valence-band top, the study from r²SCAN+rVV10's energies, in the same gap, has no level in the gap.", "At a charge of 0, one H atom nearby moves 1.0 Å, into the empty site, and then has 1 B at 1.20 Å.", "HSE06 often makes so wide a gap too narrow, by a few tenths of an eV or, in the widest, by over 2 eV, so levels may lie further from one edge or both than is given, and one just inside the true gap may be missed."]}, "run_times": {"this_property": ["Our DFT code, r²SCAN single point, 2 runs (37 atoms): 8 s (24 k-points) and 15 s (108 k-points) on 16 vCPUs (AMD EPYC).", "Our DFT code, r²SCAN single point with band energies, 3 runs (37 atoms, 24 k-points): from 8 s (bands at 15 k-points) to 13 s (bands at 94 k-points) on 16 vCPUs (AMD EPYC), summing to 30 s.", "Our DFT code, HSE06 single point with band energies (37 atoms, 24 k-points, bands at 4 k-points): 4.9 min on 16 vCPUs (AMD EPYC).", "Our DFT code, r²SCAN single point with band energies (37 atoms, 56 k-points, bands at 4 k-points): 7 s on 16 vCPUs (AMD EPYC).", "Our DFT code, r²SCAN DFPT Γ-point phonons, permittivity and Born charges with their ground state (37 atoms, 42 k-points, further k-points of its own for the field's response): 89 s on 16 vCPUs (AMD EPYC).", "pydefect, finite-size charge corrections, 6 runs: 2 to 3 s each on 4 vCPUs (AMD EPYC), summing to 17 s.", "Its runs, timed or not, include those on the perfect crystal, and the semilocal search for the defect's structures."]}}